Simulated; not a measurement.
{"formula": "TlHSeO3", "space_group": "P-1", "property": "relaxed structure and formation energy", "method": {"name": "r²SCAN", "program": "our DFT code", "known_error": "On oxides and halides in our tests, it missed measured formation enthalpies by 0.07 eV per atom and volumes by 1% on average. Its competing phases and elements may have used any of our builds. Put on one zero, their energies agreed within 0.13 meV per atom in nine of ten, but about one magnetic run in fifty ended in another state."}, "notes": ["A learned potential took the relaxation's first steps, and DFT finished it. No distortion of lower symmetry was looked for, except any that an order of spins or orbitals brings, so the crystal may be unstable against one.", "The values with spin–orbit coupling rest on a further run, with no atom moved. All the others leave it out. In our tests on six compounds, our DFT code and VASP differed by 0.01 eV per atom on average in the coupling's effect on the formation energy.", "The hull is built from a list of measured and predicted phases of these elements, in the same method. Most of those were relaxed by a learned potential and then loosely by DFT, which in a few left the potential's cell as it was.", "Without spin–orbit coupling, which lowers free atoms of Tl, Pb, Bi and Po, the cohesive energy is too high.", "A label such as O1 counts that element's sites, in the structure's order.", "The formation energy is relative to hcp Tl, H₂ molecules, trigonal Se and O₂ molecules.", "Our list of phases has no other structure of this formula, so none was compared.", "The gap in r²SCAN is typically 20 to 30% too narrow, by our tests.", "With spin–orbit coupling a gap in r²SCAN is usually too narrow, so it needn't be nearer the real one than the gap without."], "values": {"formation_energy_eV_per_atom": -0.912, "energy_above_hull_meV_per_atom": 0, "cohesive_energy_eV_per_atom": 3.49, "band_gap_eV": 3.47, "gap_is_direct": false, "least_direct_gap_eV": 3.79, "density_g_per_cm3": 5.96, "volume_Å3_per_atom": 15.43, "magnetic_order": "none", "formation_energy_with_spin_orbit_eV_per_atom": -0.879, "band_gap_with_spin_orbit_eV": 3.31, "least_direct_gap_with_spin_orbit_eV": 3.63, "dimensions_of_bonding": 3, "is_polar": false, "nearest_neighbours_Å": {"H–O": 1.0, "Se–O": 1.67, "Tl–O": 2.75}, "neighbours": {"Tl": "8 O at 2.75 to 3.30 Å [1 more O at 3.46 Å]", "H": "1 O at 1.00 Å, facing 1 O at 1.69 Å (O–H···O 172°)", "Se": "3 O (1 at 1.67, 1 at 1.69 and 1 at 1.80 Å) [SeO₃ trigonal pyramid]", "O1": "1 Se at 1.69 Å and 3 Tl (1 at 2.87, 1 at 3.02 and 1 at 3.30 Å)", "O2": "1 H at 1.00 Å, 1 Se at 1.80 Å and 2 Tl at 2.98 and 3.23 Å", "O3": "1 Se at 1.67 Å and 3 Tl (1 at 2.75, 1 at 2.96 and 1 at 3.10 Å)"}, "shortest_distances_of_other_pairs_Å": {"Tl–Se": 3.64, "Tl–Tl": 3.67}, "lowest_mixture_of_other_formulas": [{"formula": "Tl(H2SeO3)(HSeO3)", "space_group": "P2_12_12_1", "share_of_atoms": 0.667, "formation_energy_eV_per_atom": -0.907, "structure_is_by_analogy": true}, {"formula": "Tl2SeO3", "space_group": "P2_1/c", "share_of_atoms": 0.333, "formation_energy_eV_per_atom": -0.916, "structure_is_from": "OQMD"}], "energy_above_that_mixture_meV_per_atom": -3}, "structure": {"cell": {"a": 5.221, "b": 5.946, "c": 6.668, "alpha": 109.4, "beta": 107.46, "gamma": 89.96}, "sites": [["Tl", "2i", 0.1416, 0.3527, 0.274], ["H", "2i", 0.2459, 0.8999, 0.4615], ["Se", "2i", 0.4448, 0.1749, 0.826], ["O", "2i", 0.2444, 0.8625, 0.1986], ["O", "2i", 0.2577, 0.901, 0.6147], ["O", "2i", 0.3392, 0.3853, 0.716]], "relaxed_in": "r²SCAN", "before_relaxation": {"source": "a calculated one from the Open Quantum Materials Database", "space_group": "P-1", "cell": {"a": 5.021, "b": 5.8, "c": 6.569, "alpha": 109.8, "beta": 107, "gamma": 90.77}, "sites": [["Tl", "2i", 0.1477, 0.358, 0.276], ["H", "2i", 0.2409, 0.8982, 0.4489], ["Se", "2i", 0.4472, 0.1768, 0.8361], ["O", "2i", 0.223, 0.8506, 0.19], ["O", "2i", 0.2575, 0.8959, 0.6078], ["O", "2i", 0.3383, 0.4033, 0.7355]]}}, "notes_on_the_results": {"notes": ["Through its 8 O, Tl shares a face with 1 Tl, edges with 3 Tl and 1 Se, and corners with 4 Tl and 6 Se. Through its 3 O, Se shares an edge with 1 Tl, and corners with 6 Tl.", "The relaxed crystal is itself among the listed phases, one from OQMD.", "No moments survive from a start with parallel spins.", "The band gap is indirect, from the zone-boundary point k = (0.5, −0.5, 0) to a point near k = (0.54, 0.13, −0.22). The least direct gap lies at a point near k = (−0.39, 0.32, 0.02). Here k is in the reciprocal axes of the conventional cell."]}, "run_times": {"relaxation_and_ground_state": ["The learned potential PET-MAD, first guess at the structure, which DFT may not use (12 atoms): 12 s on 4 vCPUs (AMD EPYC).", "Our DFT code, r²SCAN single point, 2 runs (12 atoms): 5 s (36 k-points) and 13 s (48 k-points, spin-polarised) on 4 vCPUs (Intel Xeon).", "Our DFT code, r²SCAN relaxation, 2 runs (12 atoms): 10 s (48 k-points, 11 steps) and 16 s (240 k-points, 2 steps) on 16 vCPUs (Intel Xeon).", "Our DFT code, r²SCAN single point with band energies (12 atoms, 60 k-points, bands at 150 k-points): 12 s on 16 vCPUs (Intel Xeon).", "Our DFT code, r²SCAN single point with band energies, 2 runs (12 atoms, 60 k-points): 11 s (bands at 30 k-points) and 16 s (bands at 38 k-points) on 4 vCPUs (Intel Xeon).", "Our DFT code, r²SCAN+SOC single point with band energies, 2 runs (12 atoms, 36 k-points): 5 s (with a search for the band edges over many further k-points) and 7 s (bands at 15 k-points) on 16 vCPUs.", "Together these used 17 vCPU-minutes."]}}